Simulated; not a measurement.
{"material": "amorphous Ge₂₉Sb₁₇Se₃₀Te₂₄", "family": "infrared chalcogenide glasses", "design": {"base": "Se", "second": "Ge", "second_percent": 29, "third": "Sb", "third_percent": 17, "fourth": "Te", "fourth_percent": 24}, "nominal_atomic_percent": {"Ge": 29.0, "Sb": 17.0, "Se": 30.0, "Te": 24.0}, "method": "A learned potential (a NEP) cooled 6 melts of about 100 atoms (starting temperature 1200 K) at 0.7 K/ps, under 0.3 GPa, and another, PET-MAD, annealed them. r²SCAN+rVV10 then relaxed each glass's atoms and volume at 0 K. The melts were cooled under a load, which was chosen to bring six trial glasses near their measured densities. So fast a quench leaves more disorder than a real glass has, and the composition may really crystallise or unmix. VASP then calculated the cells in r²SCAN+rVV10 at one k-point, without spin. A cell counts as relaxed if no force is over 0.15 eV/Å. A learned potential proposes how the ions follow a strain or a field, and directions in which it slides are pinned. That can leave one cell's modulus a fifth too high. The moduli are Voigt's averages, an upper bound. Neighbours are counted within 0.4 Å of the sum of their covalent radii but not across four-membered rings, and their means are over the atoms. The mean bond length averages each kind of bond's median. The formation energy is from the elements' crystals and molecules, whose runs had their own cutoff and k-meshes, with no correction. The electrons' responses are plain r²SCAN's. The spectrum is of independent electrons on a finer mesh, with the empty bands raised by HSE06's shift. Tauc's line is fitted where α is 100,000 to 400,000 per cm. The index is at 1550 nm, from that spectrum alone. The index leaves out the defects' absorption, below the Tauc gap or under 0.25 eV in r²SCAN. A nearly gapless cell's index can be a fifth from the others'.", "check_against_measurements": {"summary": "Against measurements on chalcogenide films and glasses, this method's mean error, and its root-mean-square error in a change, were: density 3% low and 4% (32 cases, and 1 with no value); Young's modulus 14% low and 20% (32 cases); index 7% high and 11% (18 cases); dielectric constant κ 4% high and 24% (8 cases, and 2 with no value); Tauc gap 22% low and 29% (27 cases). Over amorphous materials of all sorts, they were 1% high and 2% for 50 bond lengths, and 1% high and 13% for 53 coordination numbers. Between like materials the Tauc gap did no better than predicting no change. There were too few cases to judge dielectric constant κ. No formation energy or thermal conductivity was compared.", "properties": {"density": {"bar": "met", "least_change_taken_as_resolved": "10%"}, "Young's modulus": {"bar": "missed, with an error in a change of 20%, against a bar of 13% and 44% for predicting no change", "least_change_taken_as_resolved": "22%"}, "refractive index": {"bar": "missed, with an error in a change of 11%, against a bar of 3.5% and 22% for predicting no change", "least_change_taken_as_resolved": "13%"}, "mean bond length": {"bar": "missed, with an error in a change of 2.7% among films, against a bar of 2% and 22% for predicting no change", "least_change_taken_as_resolved": "4%"}, "mean coordination number": {"bar": "missed, with an error in a change of 13% (15% among films), against a bar of 10% and 69% for predicting no change", "least_change_taken_as_resolved": "17%"}}, "failed": {"Tauc gap, between like materials": "an error in a change of 29%, against a bar of 9% and 24% for predicting no change"}}, "remarks": ["Tauc's line is fitted to the cells' mean r²SCAN spectrum of independent electrons, raised by that much, where α is 100,000 to 400,000 cm⁻¹."], "density_g_per_cm3": {"mean": 5.286, "standard_error": 0.024, "cells": 6}, "youngs_modulus_gpa": {"mean": 24.094, "standard_error": 0.807, "cells": 6}, "refractive_index": {"mean": 4.149, "standard_error": 0.149, "cells": 4}, "static_dielectric_constant": {"mean": 29.202, "standard_error": 1.741, "cells": 4}, "tauc_gap_ev": {"mean": 0.731, "standard_error": 0.082, "cells": 4}, "mean_coordination": {"mean": 2.793, "standard_error": 0.016, "cells": 6}, "mean_bond_length_angstrom": {"mean": 2.65, "standard_error": 0.011, "cells": 6}, "formation_energy_ev_per_atom": {"mean": -0.063, "standard_error": 0.004, "cells": 6}, "reuss_lower_bound_on_youngs_modulus_gpa": 20.574, "neighbours": {"Ge": {"Ge": {"number": 0.368, "median_distance_angstrom": 2.55}, "Sb": {"number": 0.218, "median_distance_angstrom": 2.72}, "Se": {"number": 1.713, "median_distance_angstrom": 2.485}, "Te": {"number": 1.167, "median_distance_angstrom": 2.716}}, "Sb": {"Ge": {"number": 0.373, "median_distance_angstrom": 2.72}, "Sb": {"number": 0.373, "median_distance_angstrom": 2.931}, "Se": {"number": 1.147, "median_distance_angstrom": 2.649}, "Te": {"number": 1.284, "median_distance_angstrom": 2.889}}, "Se": {"Ge": {"number": 1.656, "median_distance_angstrom": 2.485}, "Sb": {"number": 0.65, "median_distance_angstrom": 2.649}}, "Te": {"Ge": {"number": 1.41, "median_distance_angstrom": 2.716}, "Sb": {"number": 0.91, "median_distance_angstrom": 2.889}}}, "spectrum": {"note": "Near and below the gap it includes the defect states that so fast a quench leaves.", "photon_energy_ev": [0.2, 0.7, 1.2, 1.7, 2.2, 2.7, 3.2, 3.7], "epsilon_2": [0.0, 0.748, 4.958, 10.101, 13.038, 14.703, 15.084, 14.322]}, "notes_on_the_results": {"remarks": ["HSE06's highest filled and lowest empty levels at Γ, which may be a defect's, lie 0.73, 0.95, 1.09, 0.83 eV apart in the cells. It puts the six levels on each side of the gap 0.32 eV further apart, on average, than r²SCAN does.", "The cells' own indices are 4.552, 3.935, 3.918, 4.173, and those cells' mean density is 5.296 g/cm³.", "These cells' mean spectrum absorbs at the index's wavelength (α is about 10,000 cm⁻¹), so that figure is the real part."]}, "run_times": ["melt and quench on a learned NEP in LAMMPS, and an anneal on PET-MAD-S 1.6, 6 runs (96 to 104 atoms): 1,001 to 1,890 s each on 4 vCPUs (AMD EPYC).", "r²SCAN+rVV10 relaxation in VASP, 6 runs (96 to 104 atoms): 545 to 997 s each on 16 vCPUs (AMD EPYC).", "r²SCAN response to a field in VASP, 4 runs (96 to 104 atoms): 1,821 to 3,554 s each on 16 vCPUs (AMD EPYC).", "r²SCAN+rVV10 force constants in VASP, 4 runs (96 to 104 atoms): 467 to 768 s each on 16 vCPUs (AMD EPYC, Intel Xeon).", "r²SCAN+rVV10 elastic constants in VASP, 6 runs (96 to 104 atoms): 756 to 1,516 s each on 16 vCPUs (AMD EPYC, Intel Xeon).", "HSE06 levels in VASP, 4 runs (96 to 104 atoms): 196 to 276 s each on 16 vCPUs (AMD EPYC).", "r²SCAN optical spectrum in VASP, 4 runs (96 to 104 atoms): 477 to 644 s each on 16 vCPUs (AMD EPYC)."]}